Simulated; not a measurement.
{"formula": "Sr4LaMn5O13", "space_group": "P2/m", "property": "orbital make-up of the electronic states", "method": {"name": "r²SCAN+U (U = 1.7 eV on Mn), with Löwdin's projections of the states", "program": "our DFT code", "known_error": "In our tests on eleven compounds of Cr to Ni, VASP's U, which acts on other orbitals than our DFT code's, gave the d states 1 to 9 points more of the valence edge, in one made the lowest empty state another band's, and moved the d states' centre up by up to 0.4 eV and the anion's p down by up to 0.6 in the five where those were compared, while another choice of orbitals often changes a share by 10 to 60% of itself."}, "notes": ["Our DFT code projects the states on free atoms' orbitals, made orthogonal by Löwdin's method, and our own script averages over energy, so counts and shares are approximate.", "A shell's centre is the mean energy of the middle 80% of its filled states, over all its element's atoms, and its marks are the means around their 10% and 90% points. Its count includes its share of the bonds, so a formally empty shell has one too.", "What a shell has below the lowest energy that is counted, as in the 2s bands of N, O and F, is left out, so its count can be short.", "Energies are from the valence-band top, and states are counted down to −12 eV. A shell may have gaps between its marks, so its centre is a mean and needn't be a level. Weight in a distant band can pull a mark far out, and the centre too.", "The U lowers the filled states of the shell that it acts on and raises the empty ones, so these figures depend on its size.", "The shares of the highest filled and the lowest empty state are means over any states that are degenerate with them. Those within 0.3 eV can differ, since a flatter band nearby can outweigh that state.", "The rest of the states lies in shells that aren't named, such as most elements' outer s, or in no orbital, as between the atoms. Most metals' empty p shells aren't projected on, so their neighbours' counts and shares take in part of that weight.", "The empty d shell of Sr is projected on for the shares, and not for the counts.", "The d shells of Sr and La are wide enough to take in part of the neighbours' states, so their weight in the filled states can be too high.", "The f shell of La is empty in the free atom, so its count is mixed in from other states, and its weight in the filled states depends much on the projection.", "The remaining notes are on the crystal's structure and ground state.", "In our tests on oxides, the gap in r²SCAN with a U missed measured ones by 0.5 eV on average, and was about as often too wide as too narrow.", "r²SCAN+U can choose the wrong magnetic order, or give one to a crystal that really has none.", "With a U, an order of the d orbitals can distort a crystal far more than it really does."], "caution": "The crystal's structure or ground state is in some doubt; see the notes after the results.", "structure": {"cell": {"a": 8.631, "b": 3.81, "c": 8.735, "beta": 91.47}, "sites": [["Sr", "2m", 0.2242, 0, 0.6221], ["Sr", "2m", 0.381, 0, 0.2228], ["La", "1a", 0, 0, 0], ["Mn", "1h", 0.5, 0.5, 0.5], ["Mn", "2n", 0.0945, 0.5, 0.312], ["Mn", "2n", 0.3086, 0.5, 0.912], ["O", "1g", 0.5, 0, 0.5], ["O", "2m", 0.0811, 0, 0.3288], ["O", "2m", 0.3171, 0, 0.9279], ["O", "2n", 0.0982, 0.5, 0.7937], ["O", "2n", 0.1937, 0.5, 0.0991], ["O", "2n", 0.2842, 0.5, 0.4307], ["O", "2n", 0.4275, 0.5, 0.7362]], "relaxed_in": "r²SCAN+U (U = 1.7 eV on Mn)", "starting_structure": "a calculated one from the Materials Project"}, "values": {"filled_shells": {"La 5d": {"electrons_per_atom": 1.1, "centre_eV": -3.4, "lower_mark_eV": -5.5, "upper_mark_eV": -1.6}, "La 4f": {"electrons_per_atom": 0.2, "centre_eV": -2.41, "lower_mark_eV": -4.9, "upper_mark_eV": -1.2}, "Mn 3d": {"electrons_per_atom": 4.9, "centre_eV": -3.88, "lower_mark_eV": -5.7, "upper_mark_eV": -1.2}, "O 2p": {"electrons_per_atom": 5.1, "centre_eV": -3.09, "lower_mark_eV": -5.5, "upper_mark_eV": -1.2}}, "shares_within_0.3_eV_of_the_valence_band_top_percent": {"O 2p": 51, "Mn 3d": 42, "Sr 4d": 1, "the rest": 5}, "shares_within_0.3_eV_of_the_conduction_band_bottom_percent": {"Mn 3d": 70, "O 2p": 21, "Sr 4d": 1, "the rest": 8}, "shares_of_the_highest_filled_state_percent": {"O 2p": 53, "Mn 3d": 41, "Sr 4d": 1, "the rest": 5}, "shares_of_the_lowest_empty_state_percent": {"Mn 3d": 73, "O 2p": 18, "Sr 4d": 1, "the rest": 8}}, "ground_state": {"method": "r²SCAN+U", "program": "our DFT code", "energy_above_hull_meV_per_atom": 14, "magnetic_order": "antiferromagnetic", "kind_of_order_is_decided_in_this_method": false}, "notes_on_the_results": {"notes": ["The remaining notes are on the crystal's structure and ground state.", "The crystal's relaxation began in space group P4_2/m with 46 atoms in the primitive cell, and didn't keep that symmetry.", "Against the structure on which the magnetic orders were first compared, the lowest one's relaxation strains the crystal by up to 1.5% and shifts atoms by up to 0.10 Å.", "The magnetic order is in doubt, since the runs that ranked the orders may have filled the orbitals differently.", "The electrons with a U may settle in several states, and this is the lowest that a search found in this cell."]}, "run_times": {"this_property": ["Our DFT code, r²SCAN+U single point with density of states (92 atoms, 36 k-points, 200-point k-mesh for the density of states, spin-polarised): 31 min on 16 vCPUs (Intel Xeon).", "Our DFT code, r²SCAN+U single point with density of states (92 atoms, 36 k-points, 200-point k-mesh for the density of states, spin-polarised): 17 min on 32 vCPUs (Intel Xeon).", "Together these used 18 vCPU-hours.", "Of these, the runs added for the analysis of the shells (methods run: r²SCAN+U) used 8.4 vCPU-hours.", "Of these, the runs added for the analysis of the band edges (methods run: r²SCAN+U) used 9.3 vCPU-hours.", "A calculation may also rest on runs that weren't added for it."]}}